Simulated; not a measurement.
{"formula": "Tl2CeMgSe4", "space_group": "P2/m", "property": "spin–orbit splittings at the band edges", "method": {"name": "r²SCAN with spin–orbit coupling", "program": "dft", "known_error": "In our tests on 11 semiconductors with no atom heavier than tellurium, r²SCAN's split-off energies were typically 5% under the measured ones (in Carrier and Wei, arXiv:cond-mat/0403409), while its gaps are usually too narrow, and its spin splittings have had only one test against measurement (Sakano et al., arXiv:1205.3005)."}, "notes": ["The bands, and so the gap, were made self-consistent with spin–orbit coupling, with no atom moved.", "The crystal has an inversion, which with time reversal keeps every level twofold, so no band's spins are split.", "Coordinates of k are in the reciprocal axes of the conventional cell.", "The remaining notes are on the crystal's structure and ground state.", "r²SCAN leaves the 4f electron of trivalent Ce at the Fermi level, which can make an insulator a metal. A partly filled 4f shell has several states in r²SCAN, and a calculation can end in one that is up to 0.1 eV per atom above the lowest.", "With spin–orbit coupling a gap in r²SCAN+rVV10 is usually too narrow, so it needn't be nearer the real one than the gap without."], "caution": "The crystal's structure or ground state is in some doubt; see the notes after the results.", "structure": {"cell": {"a": 6.958, "b": 4.153, "c": 8.014, "beta": 107.49}, "sites": [["Tl", "1a", 0, 0, 0], ["Tl", "1e", 0.5, 0.5, 0], ["Ce", "1f", 0, 0.5, 0.5], ["Mg", "1g", 0.5, 0, 0.5], ["Se", "2m", 0.2409, 0, 0.7074], ["Se", "2n", 0.2722, 0.5, 0.3017]], "relaxed_in": "r²SCAN+rVV10", "starting_structure": "a calculated one from the Alexandria database"}, "values": {"r²SCAN_gap_without_the_coupling_eV": 0.4, "r²SCAN_gap_with_the_coupling_eV": 0.27, "valence_top_at": "zone-boundary point k = (0, 0, 0.5)", "conduction_bottom_at": "zone-boundary point k = (0.5, 0.5, −0.5)", "valence_spin_splitting_meV": 0, "valence_spin_splitting_coefficient_α_eV_Å": 0, "conduction_spin_splitting_meV": 0, "conduction_spin_splitting_coefficient_α_eV_Å": 0}, "ground_state": {"method": "r²SCAN+rVV10", "program": "dft", "energy_above_hull_meV_per_atom": 33, "magnetic_order": "none"}, "notes_on_the_results": {"notes": ["Without the coupling, neither edge is a threefold level that lies clear of the other bands, so no split-off energy is given.", "The remaining notes are on the crystal's structure and ground state.", "In r²SCAN+rVV10, a gap as narrow as this crystal's is often half the real one, or less.", "Its Ce comes out tetravalent, with no moment, which is doubtful in a compound without N, O, F or Cl: in our tests Ce was trivalent in all 30 such compounds that had a gap and a measured structure, though most of their formulas ask for that. So the real crystal, if it exists, may have moments on Ce, and then a narrower gap or none, whatever the method's usual error."]}, "run_times": {"this_property": ["r²SCAN single point, 2 runs (8 atoms): 13 s (48 k-points) and 28 s (180 k-points) on 4 vCPUs (Intel Xeon).", "r²SCAN single point with band energies (8 atoms, 100 k-points, bands at 169 k-points): 6 s on 16 vCPUs (AMD EPYC).", "r²SCAN single point with band energies (8 atoms, 100 k-points, bands at 45 k-points): 32 s on 4 vCPUs (Intel Xeon).", "r²SCAN+SOC single point with band energies (8 atoms, 72 k-points, with a search for the band edges over many further k-points): 9 s on 16 vCPUs (AMD EPYC).", "Together these used 8.9 vCPU-minutes."]}}